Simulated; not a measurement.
{"formula": "La2Mg3Ni2In", "space_group": "Cm", "property": "electric field gradients and quadrupole couplings", "method": {"name": "r²SCAN", "program": "our DFT code", "known_error": "In our tests on 74 crystals, 83 quadrupole couplings of various elements lay typically 10% from the measured ones, and within 25% four times in five, though small ones can be far off."}, "notes": ["The gradients are for atoms at rest. Vzz is the tensor's principal value of largest size. A coupling is the size of eQVzz/h, for the isotope's tabulated quadrupole moment Q (Stone, IAEA, INDC(NDS)-0833, 2021). A site's number counts its element's sites in the structure's order.", "Spin–orbit coupling is left out, which can move the gradients at and beside In. In our tests it moved some heavy elements' by next to nothing, and Bi's in Bi₂Se₃ by over half."], "caution": "Some of these results are doubtful; see the notes after them.", "structure": {"cell": {"a": 9.91, "b": 4.484, "c": 7.981, "beta": 90.03}, "sites": [["La", "2a", 0, 0, 0], ["La", "2a", 0.0997, 0, 0.4988], ["Mg", "2a", 0.3891, 0, 0.6936], ["Mg", "2a", 0.3904, 0, 0.3008], ["Mg", "2a", 0.7092, 0, 0.193], ["Ni", "2a", 0.2604, 0, 0.9948], ["Ni", "2a", 0.836, 0, 0.5002], ["In", "2a", 0.7036, 0, 0.7999]], "relaxed_in": "r²SCAN", "starting_structure": "a calculated one from the Open Quantum Materials Database"}, "values": {"sites": {"La1": {"Vzz_1e21_V_per_m2": -6.05, "asymmetry": 0.27, "isotope": "139La", "quadrupole_coupling_size_MHz": 30.2, "highest_NQR_line_MHz": 6.41}, "La2": {"Vzz_1e21_V_per_m2": -7.46, "asymmetry": 0.93, "isotope": "139La", "quadrupole_coupling_size_MHz": 37.2, "highest_NQR_line_MHz": 7.22}, "Mg1": {"Vzz_1e21_V_per_m2": 0.93, "asymmetry": 0.4, "isotope": "25Mg", "quadrupole_coupling_size_MHz": 4.49, "highest_NQR_line_MHz": 1.31}, "Mg2": {"Vzz_1e21_V_per_m2": 0.66, "asymmetry": 0.8, "isotope": "25Mg", "quadrupole_coupling_size_MHz": 3.18, "highest_NQR_line_MHz": 0.868}, "Mg3": {"Vzz_1e21_V_per_m2": 0.53, "asymmetry": 0.32, "isotope": "25Mg", "quadrupole_coupling_size_MHz": 2.57, "highest_NQR_line_MHz": 0.757}, "Ni1": {"Vzz_1e21_V_per_m2": 9.92, "asymmetry": 0.12, "isotope": "61Ni", "quadrupole_coupling_size_MHz": 38.9, "highest_NQR_line_MHz": 19.5}, "Ni2": {"Vzz_1e21_V_per_m2": 8.81, "asymmetry": 0.08, "isotope": "61Ni", "quadrupole_coupling_size_MHz": 34.5, "highest_NQR_line_MHz": 17.3}, "In": {"Vzz_1e21_V_per_m2": 4.24, "asymmetry": 0.13, "Vzz_axis": "along a", "isotope": "115In", "quadrupole_coupling_size_MHz": 79.1, "highest_NQR_line_MHz": 13.2}}}, "ground_state": {"method": "r²SCAN", "program": "our DFT code", "energy_above_hull_meV_per_atom": 10, "magnetic_order": "none"}, "notes_on_the_results": {"notes": ["By Löwdin's projections, In's p orbital along the axis of Vzz holds 0.99 electrons, and the two across it 0.96 each on average. These counts move charge from anions to cations, so they compare only between sites with like neighbours, and to about 0.03 electron. In our tests an imbalance of under 0.2 electron followed the gradient poorly.", "The gradient at Ni1 and Ni2 is less sure than the known error says. In our repeats of gradients over 0.3 × 10²¹ V/m² that passed our other checks, our DFT code's and VASP's sizes differed by over a quarter at 17 of 48 sites of Ni and 12 of 44 of Ir, against 4% of all others.", "At La1, La2, Mg1, Mg2, Mg3, Ni1 and Ni2, a coarser mesh of k-points may change the gradient by up to a quarter, or by 0.04 × 10²¹ V/m² where it is small.", "Where the asymmetry is near 1, Vzz's sign and axis say little."]}, "run_times": {"this_property": ["Our DFT code, r²SCAN single point with electric field gradients, 2 runs (8 atoms): 39 s (1,024 k-points) and 70 s (2,400 k-points) on 16 vCPUs (AMD EPYC).", "Our DFT code, r²SCAN single point (8 atoms, 480 k-points): 22 s on 16 vCPUs (AMD EPYC).", "Together these used 35 vCPU-minutes."]}}